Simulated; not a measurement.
{"formula": "Na6MnF8", "space_group": "Fm-3m", "property": "refractive index and optical absorption", "method": {"name": "r²SCAN+U by independent particles, moved to HSE06's gap, without excitons, local fields, phonons or spin–orbit coupling", "program": "dft", "known_error": "We have no test on magnets, and in our tests on 54 other crystals with direct gaps over 1.2 eV, it missed the refractive index measured below the gap by 3% on average."}, "notes": ["In a magnet one shift for all transitions is crude, and those within an ion's own shell, which colour many such crystals, are missing.", "The onsets share the error of HSE06's gap. We have no test on such salts of divalent manganese, and in our tests on ten ionic halides without moments, to which it gave 4 to 6 eV, HSE06 was 1.1 to 2.6 eV narrower than the measured band gap.", "The remaining notes are on the crystal's structure and ground state.", "In our tests on five chlorides and bromides, the gap in r²SCAN with a U was up to 1.5 eV too narrow. We have tested no fluoride, whose gap may be several eV too narrow.", "r²SCAN+U can choose the wrong magnetic order, or give one to a crystal that really has none."], "caution": "The crystal's structure or ground state is in some doubt; see the notes after the results.", "values": {"refractive_index_at_long_wavelengths": 1.35, "electronic_permittivity": 1.83, "refractive_index_at_589_nm": 1.36, "abbe_number": 85, "onset_of_direct_absorption_at_1_per_μm_eV": 7.02, "onset_above_band_gap_eV": 2.17, "onset_of_direct_absorption_at_10_per_μm_eV": 8.64, "direct_absorption_at_589_nm_per_μm": 0, "efficiency_of_an_ideal_solar_cell_0.5_μm_thick_by_direct_absorption_percent": 0.0}, "structure": {"cell": {"a": 9.233}, "sites": [["Na", "24d", 0, 0.25, 0.25], ["Mn", "4a", 0, 0, 0], ["F", "8c", 0.25, 0.25, 0.25], ["F", "24e", 0.2281, 0, 0]], "relaxed_in": "r²SCAN+U (U = 1.7 eV on Mn)", "starting_structure": "a calculated one, made by putting other elements into a structure from the Materials Project or the Crystallography Open Database and relaxing it with the learned potential PET-OMat"}, "ground_state": {"method": "r²SCAN+U", "program": "dft", "energy_above_hull_meV_per_atom": 11, "magnetic_order": "ferromagnetic", "kind_of_order_is_decided_in_this_method": false}, "notes_on_the_results": {"notes": ["Every transition is moved up by 1.11 eV, which makes the least direct gap 4.85 eV, as in HSE06. That is also its band gap.", "The transition across r²SCAN+U's least direct gap, at Γ, is forbidden or nearly so: its Kane energy 2|p|²/m is under 0.01 eV. No transition at that point up to 3.0 eV higher has a mean Kane energy of 1 eV.", "Direct absorption that is under 1 per μm, but can still matter in a thick piece, begins at the least direct gap of 4.85 eV.", "Up to 12 eV, the mean ε₂, smoothed by 0.1 eV, has peaks of 1.3 at 10.4 eV and 1.2 at 11.5 eV.", "The remaining notes are on the crystal's structure and ground state.", "The magnetic order is undecided, since the lowest states are too close to rank with confidence.", "The gap depends on the order: in r²SCAN+U and on the same k-points, another state, with opposed spins and no net moment, has a gap that is 0.12 eV wider."]}, "run_times": {"this_property": ["HSE06 single point with band energies (15 atoms, 3×3×3 k-mesh, bands at 3 k-points, spin-polarised): 27 s on 16 vCPUs (Intel Xeon).", "r²SCAN+U single point with independent-particle optics (15 atoms, 6×6×6 k-mesh, 114 bands, k·p interpolation between the k-points, spin-polarised): 62 s on 4 vCPUs (Intel Xeon).", "r²SCAN+U single point with independent-particle optics (15 atoms, 6×6×6 k-mesh, 1 k-point for the optics, 31 empty bands, spin-polarised): 39 s on 4 vCPUs (Intel Xeon).", "Together these used 14 vCPU-minutes."]}}